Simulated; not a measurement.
{"formula": "CeHf2N4", "space_group": "Cmcm", "property": "electric field gradients and quadrupole couplings", "method": {"name": "r²SCAN", "program": "dft", "known_error": "In our tests on 74 crystals, 83 quadrupole couplings of various elements lay typically 10% from the measured ones, and within 25% four times in five, though small ones can be far off."}, "notes": ["The gradients are for atoms at rest. Vzz is the tensor's principal value of largest size. A coupling is the size of eQVzz/h, for the isotope's tabulated quadrupole moment Q (Stone, IAEA, INDC(NDS)-0833, 2021). A site's number counts its element's sites in the structure's order.", "Spin–orbit coupling is left out, which can move the gradients at and beside Ce and Hf. In our tests it moved some heavy elements' by next to nothing, and Bi's in Bi₂Se₃ by over half.", "The remaining notes are on the crystal's structure and ground state.", "r²SCAN leaves the 4f electron of trivalent Ce at the Fermi level, which can make an insulator a metal. A partly filled 4f shell has several states in r²SCAN, and a calculation can end in one that is up to 0.1 eV per atom above the lowest."], "caution": "Some of these results are doubtful; see the notes after them.", "values": {"sites": {"Ce": {"Vzz_1e21_V_per_m2": null}, "Hf": {"Vzz_1e21_V_per_m2": 8.05, "asymmetry": 0.98, "isotope": "177Hf", "quadrupole_coupling_size_MHz": 656, "highest_NQR_line_MHz": 126}, "N1": {"Vzz_1e21_V_per_m2": 1.71, "asymmetry": 0.86, "Vzz_axis": "at 89° to its shortest bond (to Hf)", "isotope": "14N", "quadrupole_coupling_size_MHz": 0.845, "highest_NQR_line_MHz": 0.816}, "N2": {"Vzz_1e21_V_per_m2": 0.71, "asymmetry": 0.46, "Vzz_axis": "along b", "isotope": "14N", "quadrupole_coupling_size_MHz": 0.351, "highest_NQR_line_MHz": 0.304}, "N3": {"Vzz_1e21_V_per_m2": -1.0, "asymmetry": 0.68, "Vzz_axis": "towards a neighbouring Hf", "isotope": "14N", "quadrupole_coupling_size_MHz": 0.493, "highest_NQR_line_MHz": 0.454}}}, "structure": {"cell": {"a": 3.213, "b": 10.578, "c": 10.611}, "sites": [["Ce", "4c", 0, 0.1093, 0.25], ["Hf", "8f", 0, 0.3665, 0.0672], ["N", "4a", 0, 0, 0], ["N", "4c", 0, 0.458, 0.25], ["N", "8f", 0, 0.2664, 0.6136]], "relaxed_in": "r²SCAN", "starting_structure": "a calculated one from the Alexandria database"}, "ground_state": {"method": "r²SCAN", "program": "dft", "energy_above_hull_meV_per_atom": 4, "magnetic_order": "none"}, "notes_on_the_results": {"notes": ["In 10²¹ V/m², Vzz comes out as +16.4 (asymmetry 0.63) at Ce. That isn't given as a value, since the f shell may be partly filled, and this calculation can't be relied on for which of its orbitals are filled.", "By Löwdin's projections, N1's p orbital along the axis of Vzz holds 1.36 electrons, and the two across it 1.44 each on average; N2's p orbital along the axis of Vzz holds 1.34 electrons, and the two across it 1.38 each on average; N3's p orbital along the axis of Vzz holds 1.43 electrons, and the two across it 1.38 each on average. These counts move charge from anions to cations, so they compare only between sites with like neighbours, and to about 0.03 electron. In our tests an imbalance of under 0.2 electron followed the gradient poorly.", "At Hf, a coarser mesh of k-points may change the gradient by up to a quarter, or by 0.04 × 10²¹ V/m² where it is small.", "Where the asymmetry is near 1, Vzz's sign and axis say little.", "The remaining notes are on the crystal's structure and ground state.", "The ground state's bands, in r²SCAN, touch or overlap only slightly, and that functional can close a real gap."]}, "run_times": {"this_property": ["r²SCAN single point with electric field gradients, 2 runs (14 atoms): 25 s (576 k-points) and 53 s (1,200 k-points) on 16 vCPUs (Intel Xeon).", "r²SCAN single point (14 atoms, 576 k-points): 29 s on 16 vCPUs (Intel Xeon).", "Together these used 29 vCPU-minutes."]}}